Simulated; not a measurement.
{"reaction": "[Fe(H₂O)₆]³⁺ + C₃H₄N₂ ⇌ [Fe(C₃H₄N₂)(H₂O)₅]³⁺ + H₂O", "what": "Binding of C₃H₄N₂, to give Fe(III) with 1 × pyrazole, at a net charge of +3", "ligand": {"name": "pyrazole", "as_a_neutral_molecule": "C₃H₄N₂", "SMILES_without_its_movable_protons,_and_with_its_donors_numbered": "c1cc[n-:1][n:2]1"}, "about": "An equilibrium in water at 25 °C and infinite dilution, of the sort that decides what wet etches, cleans and polishes dissolve and keep in solution. A complex here has one central atom, and is given in its lowest form found, with whatever number of bound waters that has. Ions and ligands are crossed to fill series, so many of these species would really precipitate, polymerise or react further, or form too slowly to be seen, and none of that is considered.", "series": ["Binding of C₃H₄N₂, to give M(III) with 1 × pyrazole, at a net charge of +3", "Binding of L, with a charge of 0, to give Fe(III) with 1 × L, at a net charge of +3", "Binding of C₃H₄N₂, to give Fe(III) with n × pyrazole, at a net charge of +3"], "method": {"solvent": "There are two models of the water, both inside a continuum. The fuller one gives each solute 12 explicit outer waters, beyond any that are bound to its centre. The other has no outer waters. The continuum has no hydrogen bonds, and hydrates small or highly charged ions too weakly, so without outer waters a reaction that neutralises charge is often too favourable by many powers of ten.", "structures": "The learned potential OrbMol-v2, with a cheap continuum and corrections from DFT, searched the number of bound waters, the donors, the protons' places, the shape and the conformation. The lowest forms were then relaxed in B3LYP-D4 by PySCF, in C-PCM water with SMD's radii, with def2-SVP on H to F, def2-TZVP on heavier atoms (less the main groups' f functions), and diffuse functions on N, chalcogens and halogens. They were ranked by their free energy in ωB97M-V, the main method, less 8 kJ/mol for each bound water, which is our estimate of its gain from outer waters. The lowest was given outer waters, as were any close second and any likely form with one or two more bound waters, which may last only among outer ones. The lowest of those was then taken, by that method and the potential's vibrations, or by DFT's own where those were in doubt. It's used in every method. The model with no outer waters uses the form from which that cluster was begun, which needn't be its own lowest. Except under its clusters, a species is described below as it is with no outer waters.", "outer_waters": "The learned potential searched about 250 arrangements of the outer waters on that form, and B3LYP-D4 relaxed the whole of the likeliest cluster in which the solute keeps its protons and ligands. Its vibrations are from one-sided differences of DFT's forces, less the potential's estimate of their anharmonic error. A solute X has the chemical potential of X(H₂O)₁₂, less that of (H₂O)₁₂ at a twelfth of the liquid's concentration. One minimum so stands for the liquid's many arrangements. Bound waters may come off as it relaxes, which leaves more than 12 outer ones, and those further ones are subtracted at water's own chemical potential. The solute's conformation isn't searched again among the waters, so it may keep an inner hydrogen bond that they would really open. A free ligand, or an ion with only water's ligands, usually has the mean of two or three independent searches. Any CCSD(T) value with outer waters is ωB97M-V's, plus what CCSD(T) changes in the reaction without them, in which each proton is for this counted as H₃O⁺ less H₂O. There is none if a species has another form among the waters.", "free_energies": "All methods share the terms for nuclear motion: a rigid rotor with B3LYP-D4's unscaled harmonic vibrations, from differences of its forces, with Grimme's free-rotor entropy for modes under about 100 cm⁻¹. Small imaginary wavenumbers, which waters' nearly free turns often give, count as real. The terms include the spin's multiplicity and the symmetry number, which for a complex and its clusters is that of its donors on the nearest ideal polyhedron, halved if it's chiral and its ligand isn't. A linear complex has the whole molecule's, if that is larger. Other forms, conformers and orbital degeneracy aren't counted. Solutes are at 1 mol/L, and water is the pure liquid.", "stand_ins": "So it searched again, with a closed-shell element standing in for the centre, for the forms of [Fe(C₃H₄N₂)(H₂O)₅]³⁺. DFT relaxed both results with the real element, and the second was taken if it was clearly lower or a new form.", "energies": "Final energies are single points by PySCF, in the def2-TZVPD basis with density fitting, in SMD's continuum of water at 25 °C, with SMD18's radii for Br and I and at least 2 Å for each metal. Elements past Kr have def2's scalar-relativistic core potentials, and there is no other relativity, no spin–orbit coupling and no counterpoise correction. The second continuum is C-PCM, with 1.2 times the van der Waals radii (1.32 Å for H, and at least 2.4 Å for metals) and no surface tensions. The values in a vacuum are on the same structures. There most ions with two or more negative charges don't bind their last electrons, which only the basis holds in. Open shells are unrestricted. Several fillings of the centre's open shell were tried where its levels lie close.", "water": "With outer waters, a water molecule's chemical potential is the step from (H₂O)₁₂ to (H₂O)₁₃, by the means of about 16 searches of each. Without them, it's that of one molecule in the continuum, at 55.34 mol/L.", "properties": "Charges, spins and Wiberg's bond orders are of ωB97M-V's orbitals in SMD, in intrinsic atomic orbitals that are built on the free atoms' Hartree–Fock orbitals. The frontier levels are that calculation's too, where the lowest empty one is often a diffuse state, and the dipole is about the centre of mass.", "tests": "Of 464 species that were searched again with twice the starts, 13 came out over 14 kJ/mol lower with outer waters, which is 2.5 powers of ten in a constant, and 13 as much higher. The largest fall was 25 kJ/mol. Of 925 searches of outer waters on ions that had several, 1 ended over 25 kJ/mol above their middle one, or the lower of two. Such a stray is left out, but wouldn't be noticed in a complex with a ligand, which nearly always has only one. In 189 reactions with no outer waters, ωB97M-V/def2-QZVPPD was 2.9 kJ/mol from the main method on average (4.2% of their free energies' mean size). In 189 reactions with no outer waters, ωB97M-V by Psi4 was 0.9 kJ/mol from the main method on average (1.3% of their free energies' mean size).", "runs": "The runs below include those on rival forms, whose warnings needn't apply to the forms that are used."}, "results": [{"model": "with 12 outer waters", "equation": "[Fe(H₂O)₆]³⁺ + C₃H₄N₂ ⇌ [Fe(C₃H₄N₂)(H₂O)₅]³⁺ + H₂O", "known_error": "Against 553 binding constants that were measured, or follow from measured constants, ωB97M-V's values with 12 outer waters were 2.5 powers of ten off on average (50% of their mean size), with a mean error of +1.8. The other methods' average misses were: PBE0-D3(BJ) 3.3, r²SCAN-D4 2.9, CCSD(T) 2.5 (on 131). Between like-charged cases that differ only in the ion or the ligand, the 2741 changes were off by 67% of their measured mean size, and 92% of the 1754 of a power of ten or more had the right sign. Within one oxidation state, the 2708 changes were off by 67% of their measured mean size, and 92% of the 1736 of a power of ten or more had the right sign. The check of ωB97M-V, whose marks were 2 powers of ten, 50% and 85%, was missed. For the 270 with a ligand that we class, like this one, as binding by one donor, the mean error was +0.3, with a standard deviation of 1.9. For the 19 with this ion, the mean error was +2.4, with a standard deviation of 4.2. Too few have this case's charges or this ligand to give an error for those.", "scatter": "Independent searches of one solute's outer waters scatter by about 6 kJ/mol, which here is a standard deviation of about 1.3 in the value.", "log₁₀ K of binding": {"ωB97M-V": 1.8, "PBE0-D3(BJ)": 2.0, "r²SCAN-D4": 1.6}, "agreement": "The 3 methods agree in sign, and span 0.4, or 22% of ωB97M-V's value. They share the structures and the model of the water, whose errors aren't in that spread."}, {"model": "with no outer waters", "equation": "[Fe(H₂O)₆]³⁺ + C₃H₄N₂ ⇌ [Fe(C₃H₄N₂)(H₂O)₅]³⁺ + H₂O", "known_error": "Against 553 binding constants that were measured, or follow from measured constants, ωB97M-V's values with no outer waters were 9.3 powers of ten off on average (185% of their mean size), with a mean error of +9.3. The other methods' average misses were: PBE0-D3(BJ) 10.0, r²SCAN-D4 10.1, LC-ωPBE-D3(BJ) 10.4, CCSD(T) 9.1 (on 188). Between like-charged cases that differ only in the ion or the ligand, the 2741 changes were off by 121% of their measured mean size, and 93% of the 1754 of a power of ten or more had the right sign. Within one oxidation state, the 2708 changes were off by 120% of their measured mean size, and 93% of the 1736 of a power of ten or more had the right sign. The check of ωB97M-V, whose marks were 2 powers of ten, 50% and 85%, was missed. For the 270 with a ligand that we class, like this one, as binding by one donor, the mean error was +6.9, with a standard deviation of 5.1. For the 19 with this ion, the mean error was +18.2, with a standard deviation of 9.7. Too few have this case's charges or this ligand to give an error for those.", "log₁₀ K of binding": {"ωB97M-V": 3.2, "PBE0-D3(BJ)": 4.4, "r²SCAN-D4": 4.3, "LC-ωPBE-D3(BJ)": 4.4}, "agreement": "The 4 methods agree in sign, and span 1.2, or 38% of ωB97M-V's value. They share the structures and the model of the water, whose errors aren't in that spread.", "in_another_continuum": {"ωB97M-V in C-PCM": 5.9}}], "free_energy's_parts_kJ_per_mol": {"ωB97M-V energy in a vacuum": -200.4, "ωB97M-V SMD solvation": 165.9, "B3LYP-D4 nuclear motion, with spin and symmetry": 16.3, "total with no outer waters": -18.2, "ωB97M-V change to the model with outer waters": 7.9, "total with 12 outer waters": -10.2}, "species": [{"species": "[Fe(H₂O)₆]³⁺", "spin": "sextet", "spins_tried": ["sextet"], "ωB97M-V_⟨S²⟩": 8.754, "coordination_number": 6, "shape": "octahedral", "bonds_to_the_centre": [{"donor": "H₂O", "B3LYP-D4_lengths_Å": [2.031, 2.032, 2.033, 2.034, 2.035, 2.036], "ωB97M-V_bond_orders": [0.27, 0.26, 0.27, 0.27, 0.27, 0.27]}], "ωB97M-V_charges_e": {"Fe": 2.03, "H₂O, on average": 0.16}, "ωB97M-V_spin_on_the_centre": 4.42, "most_positive_proton": {"on": "O", "ωB97M-V_charge_e": 0.46, "B3LYP-D4_bond_length_Å": 0.974}, "ωB97M-V_levels_eV": {"highest filled": -12.939, "lowest empty": -2.692}, "ωB97M-V_dipole_D": 3.85, "ωB97M-V_SMD_solvation_energy_kJ_per_mol": -1959.8, "B3LYP-D4_zero_point_energy_kJ_per_mol": 389.2, "symmetry_number": 24, "searched": {"relaxations by the learned potential": 264, "constitutions ranked by DFT": 7, "forms that DFT began to relax": 4}, "its_clusters_with_outer_waters": [{"hydrogen_bonds_given_to_the_outer_waters": 12, "hydrogen_bonds_taken_from_them": 2, "ωB97M-V_charge_on_them_e": 1.03, "B3LYP-D4_bonds_to_the_centre_Å": {"H₂O": [2.023, 2.024, 2.038, 2.044, 2.055, 2.057]}, "ωB97M-V_chemical_potential_less_that_with_no_outer_waters_kJ_per_mol": -102.1}, {"hydrogen_bonds_given_to_the_outer_waters": 12, "hydrogen_bonds_taken_from_them": 1, "ωB97M-V_charge_on_them_e": 1.04, "B3LYP-D4_bonds_to_the_centre_Å": {"H₂O": [2.01, 2.022, 2.025, 2.03, 2.066, 2.083]}, "ωB97M-V_chemical_potential_less_that_with_no_outer_waters_kJ_per_mol": -101.3}, {"hydrogen_bonds_given_to_the_outer_waters": 12, "hydrogen_bonds_taken_from_them": 1, "ωB97M-V_charge_on_them_e": 1.06, "B3LYP-D4_bonds_to_the_centre_Å": {"H₂O": [2.021, 2.022, 2.025, 2.046, 2.066, 2.074]}, "ωB97M-V_chemical_potential_less_that_with_no_outer_waters_kJ_per_mol": -102.6}]}, {"species": "C₃H₄N₂", "spin": "singlet", "the_ligands'_movable_protons_are_on": {"ring N": 1}, "most_positive_proton": {"on": "N", "ωB97M-V_charge_e": 0.366, "B3LYP-D4_bond_length_Å": 1.018}, "ωB97M-V_most_negative_donor's_charge_e": -0.34, "ωB97M-V_levels_eV": {"highest filled": -9.419, "lowest empty": 1.356}, "ωB97M-V_dipole_D": 3.29, "ωB97M-V_SMD_solvation_energy_kJ_per_mol": -28.4, "B3LYP-D4_zero_point_energy_kJ_per_mol": 186.8, "symmetry_number": 1, "searched": {"relaxations by the learned potential": 132, "constitutions ranked by DFT": 1, "forms that DFT began to relax": 1}, "its_clusters_with_outer_waters": [{"hydrogen_bonds_given_to_the_outer_waters": 1, "hydrogen_bonds_taken_from_them": 2, "ωB97M-V_charge_on_them_e": -0.06, "ωB97M-V_chemical_potential_less_that_with_no_outer_waters_kJ_per_mol": 16.0}, {"hydrogen_bonds_given_to_the_outer_waters": 1, "hydrogen_bonds_taken_from_them": 2, "ωB97M-V_charge_on_them_e": -0.07, "ωB97M-V_chemical_potential_less_that_with_no_outer_waters_kJ_per_mol": 16.1}, {"hydrogen_bonds_given_to_the_outer_waters": 1, "hydrogen_bonds_taken_from_them": 2, "ωB97M-V_charge_on_them_e": -0.06, "ωB97M-V_chemical_potential_less_that_with_no_outer_waters_kJ_per_mol": 13.5}]}, {"species": "[Fe(C₃H₄N₂)(H₂O)₅]³⁺", "spin": "sextet", "spins_tried": ["sextet"], "ωB97M-V_⟨S²⟩": 8.755, "coordination_number": 6, "shape": "octahedral", "opposite_each_other": ["H₂O and H₂O", "H₂O and H₂O", "H₂O and ring N of C₃H₄N₂"], "bonds_to_the_centre": [{"donor": "ring N of C₃H₄N₂", "B3LYP-D4_lengths_Å": [2.024], "ωB97M-V_bond_orders": [0.36]}, {"donor": "H₂O", "B3LYP-D4_lengths_Å": [2.034, 2.051, 2.052, 2.066, 2.079], "ωB97M-V_bond_orders": [0.26, 0.25, 0.25, 0.24, 0.22]}], "ωB97M-V_charges_e": {"Fe": 1.99, "C₃H₄N₂": 0.24, "H₂O, on average": 0.15}, "ωB97M-V_spin_on_the_centre": 4.39, "the_ligands'_movable_protons_are_on": {"ring N": 1}, "most_positive_proton": {"on": "O", "ωB97M-V_charge_e": 0.459, "B3LYP-D4_bond_length_Å": 0.974}, "ωB97M-V_levels_eV": {"highest filled": -10.314, "lowest empty": -2.69}, "ωB97M-V_dipole_D": 12.95, "ωB97M-V_SMD_solvation_energy_kJ_per_mol": -1791.5, "B3LYP-D4_zero_point_energy_kJ_per_mol": 517.6, "symmetry_number": 4, "searched": {"relaxations by the learned potential": 704, "constitutions ranked by DFT": 26, "forms that DFT began to relax": 11}, "B3LYP-D4_harmonic_wavenumbers_cm⁻¹": "43 58 85 93 105 122 126 133 162 166 170 174 185 193 201 220 232 255 288 314 324 332 353 393 403 426 430 440 594 625 630 635 648 666 681 683 793 913 914 954 962 1060 1069 1132 1202 1278 1363 1430 1532 1538 1560 1571 1574 1580 1584 3270 3278 3288 3558 3710 3711 3715 3716 3721 3791 3793 3796 3796 3799", "B3LYP-D4_atoms_Å": "Fe 0.000 0.000 0.000; C -1.178 -2.798 -2.849; C -1.932 -3.320 -1.790; C -1.661 -2.487 -0.706; N -0.796 -1.517 -1.079; N -0.520 -1.728 -2.383; H -1.069 -3.114 -3.885; H -2.585 -4.188 -1.815; H -2.031 -2.521 0.316; O 1.627 -1.114 0.563; O 1.020 0.617 -1.688; O -0.945 -0.539 1.719; O 0.875 1.584 1.025; O -1.560 1.247 -0.469; H 2.428 -0.653 0.870; H 1.198 2.343 0.510; H 0.768 1.466 -2.094; H -1.434 2.210 -0.393; H -1.682 0.000 2.056; H 0.122 -1.106 -2.875; H 1.993 0.579 -1.679; H 1.915 -1.878 0.034; H 0.405 1.943 1.798; H -2.099 1.088 -1.264; H -0.421 -0.838 2.484", "its_clusters_with_outer_waters": [{"hydrogen_bonds_given_to_the_outer_waters": 10, "hydrogen_bonds_taken_from_them": 1, "ωB97M-V_charge_on_them_e": 0.84, "B3LYP-D4_bonds_to_the_centre_Å": {"ring N of C₃H₄N₂": [2.083], "H₂O": [1.987, 2.027, 2.068, 2.075, 2.075]}, "ωB97M-V_chemical_potential_less_that_with_no_outer_waters_kJ_per_mol": -87.9}], "the_first_cluster's_B3LYP-D4_atoms_Å": "Fe 0.000 0.000 0.000; C -1.155 -2.485 -3.193; C -1.714 -3.280 -2.192; C -1.382 -2.636 -0.991; N -0.670 -1.528 -1.248; N -0.544 -1.454 -2.585; H -1.146 -2.583 -4.276; H -2.279 -4.199 -2.319; H -1.620 -2.905 0.035; O 1.764 -1.014 0.405; O 0.981 0.794 -1.639; O -0.849 -0.889 1.612; O 0.652 1.562 1.201; O -1.649 1.011 -0.457; H 1.837 -1.320 1.344; H 1.327 2.190 0.811; H 0.760 1.758 -1.792; H -1.751 2.003 -0.418; H -1.561 -0.354 2.079; H -0.021 -0.680 -2.995; H 1.968 0.754 -1.522; H 2.569 -0.484 0.163; H -0.064 2.115 1.628; H -2.452 0.587 -0.888; H -0.205 -1.235 2.283; O -2.739 0.597 2.693; H -3.543 0.521 2.105; H -3.031 0.338 3.580; O 1.333 -1.624 2.992; H 1.630 -0.787 3.433; H 1.573 -2.363 3.571; O 0.511 3.416 -1.802; H -0.312 3.623 -1.299; H 0.453 3.897 -2.641; O -1.733 3.642 -0.222; H -2.548 4.125 -0.428; H -1.661 3.610 0.762; O -3.783 -0.113 -1.463; H -3.669 -1.045 -1.706; H -4.177 0.334 -2.257; O 5.915 0.431 -1.918; H 5.851 0.224 -2.864; H 6.454 -0.288 -1.549; O 3.483 0.702 -0.700; H 3.417 1.618 -0.359; H 4.363 0.603 -1.140; O -1.337 2.900 2.347; H -1.925 2.135 2.578; H -1.163 3.379 3.171; O -4.852 0.333 1.058; H -4.542 0.182 0.135; H -5.418 1.119 1.012; O 2.464 3.163 0.092; H 2.736 3.955 0.581; H 1.897 3.474 -0.652; O 1.902 0.911 3.673; H 2.840 1.152 3.635; H 1.534 1.178 2.803; O -4.865 1.104 -3.624; H -5.663 1.614 -3.411; H -4.272 1.744 -4.050"}], "run_times": ["a search by a learned potential (OrbMol-v2, with a cheap continuum), with single points by B3LYP-D4 in C-PCM water in PySCF, 4 runs (3 to 28 atoms): 18 to 655 s each on 8 vCPUs (AMD EPYC, Intel Xeon).", "relaxation of the likeliest forms by B3LYP-D4 in C-PCM water, in PySCF (22 atoms): 554 s on 8 vCPUs (AMD EPYC).", "a search by a learned potential (OrbMol-v2, with a cheap continuum), with single points and forces by B3LYP-D4 in C-PCM water in PySCF, 3 runs (22 to 28 atoms): 166 to 1,052 s each on 8 vCPUs (AMD EPYC).", "relaxation of the likeliest forms by B3LYP-D4 in C-PCM water, in PySCF, 2 runs (3 to 9 atoms): 17 to 26 s each on 4 vCPUs (AMD EPYC).", "vibrations by B3LYP-D4 in C-PCM water, in PySCF, 2 runs (3 to 9 atoms): 5 to 80 s each on 4 vCPUs (AMD EPYC, Intel Xeon).", "def2-TZVPD single points in PySCF, in four functionals in SMD water, and in ωB97M-V also in C-PCM and a vacuum, 9 runs (3 to 28 atoms): 11 to 2,634 s each on 4 vCPUs (AMD EPYC, Intel Xeon).", "vibrations by B3LYP-D4 in C-PCM water, in PySCF, 2 runs (19 to 25 atoms): 302 to 727 s each on 16 vCPUs (AMD EPYC).", "a search of outer waters by a learned potential (OrbMol-v2, with a cheap continuum), 7 runs (45 to 61 atoms): 779 to 1,657 s each on 32 vCPUs (AMD EPYC).", "relaxation with outer waters by B3LYP-D4 in C-PCM water, in PySCF, 6 runs (45 to 55 atoms): 387 to 1,444 s each on 16 vCPUs (AMD EPYC, Intel Xeon).", "vibrations with outer waters by B3LYP-D4 in C-PCM water, in PySCF, 17 runs (45 to 61 atoms): 1,292 to 3,115 s each on 32 vCPUs (AMD EPYC, Intel Xeon).", "def2-TZVPD single points in PySCF, in three functionals in SMD water, 6 runs (45 to 55 atoms): 629 to 1,897 s each on 16 vCPUs (AMD EPYC).", "relaxation of the likeliest forms by B3LYP-D4 in C-PCM water, in PySCF, 2 runs (25 to 28 atoms): 637 to 1,169 s each on 16 vCPUs (AMD EPYC).", "a search by a learned potential (OrbMol-v2, with a cheap continuum and a closed-shell stand-in for the centre), with single points and forces by B3LYP-D4 in C-PCM water in PySCF (25 atoms): 713 s on 8 vCPUs (AMD EPYC).", "relaxation with outer waters by B3LYP-D4 in C-PCM water, in PySCF (61 atoms): 1,497 s on 32 vCPUs (AMD EPYC).", "def2-TZVPD single points in PySCF, in three functionals in SMD water (61 atoms): 1,015 s on 32 vCPUs (AMD EPYC)."]}